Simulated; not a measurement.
{"formula": "Mg3Ni2CuIn3", "space_group": "P-62m", "property": "relaxed structure and formation energy", "method": {"name": "r²SCAN", "program": "dft", "known_error": "On alloys and other crystals with few anions or none in our tests, it missed measured formation enthalpies by 0.05 eV per atom and volumes by 1.5% on average. Its competing phases and elements may have used any of our builds. Put on one zero, their energies agreed within 0.13 meV per atom in nine of ten, but about one magnetic run in fifty ended in another state."}, "notes": ["A learned potential took the relaxation's first steps, and DFT finished it. No distortion of lower symmetry was looked for, except any that an order of spins or orbitals brings, so the crystal may be unstable against one.", "The hull is built from a list of measured and predicted phases of these elements, in the same method. Most of those were relaxed by a learned potential and then loosely by DFT, which in a few left the potential's cell as it was.", "In our tests the cohesive energies of 22 transition metals missed by 0.4 eV per atom on average, and a compound carries its elements' errors in proportion.", "The states at the Fermi level are averaged over about 0.1 eV.", "The formation energy is relative to hcp Mg, ferromagnetic fcc Ni, fcc Cu and tetragonal In.", "Our list of phases has no other structure of this formula, so none was compared."], "structure": {"cell": {"a": 7.439, "c": 3.183}, "sites": [["Mg", "3f", 0.2772, 0, 0], ["Ni", "2c", "1/3", "2/3", 0], ["Cu", "1b", 0, 0, 0.5], ["In", "3g", 0.6154, 0, 0.5]], "relaxed_in": "r²SCAN", "before_relaxation": {"source": "a calculated one from the Alexandria database", "space_group": "P-62m", "cell": {"a": 7.517, "c": 3.228}, "sites": [["Mg", "3f", 0.2771, 0, 0], ["Ni", "2c", "1/3", "2/3", 0], ["Cu", "1b", 0, 0, 0.5], ["In", "3g", 0.6153, 0, 0.5]]}}, "values": {"formation_energy_eV_per_atom": -0.104, "energy_above_hull_meV_per_atom": 85, "cohesive_energy_eV_per_atom": 2.94, "band_gap_eV": 0.0, "states_at_fermi_level_per_eV_per_atom": 0.27, "unenhanced_sommerfeld_coefficient_mJ_per_K2_per_mol_of_atoms": 0.64, "density_g_per_cm3": 6.51, "volume_Å3_per_atom": 16.95, "magnetic_order": "none", "dimensions_of_bonding": 3, "is_polar": false, "nearest_neighbours_Å": {"Mg–Cu": 2.61, "Mg–Ni": 2.71, "Ni–In": 2.81}, "neighbours": {"Mg": "2 Cu at 2.61 Å, 2 Ni at 2.71 Å, 6 In (2 at 2.98 and 4 at 3.01 Å) and 2 Mg at 3.18 Å", "Ni": "3 Mg at 2.71 Å, 6 In at 2.81 Å and 2 Ni at 3.18 Å", "Cu": "6 Mg at 2.61 Å and 3 In at 2.86 Å", "In": "4 Ni at 2.81 Å, 1 Cu at 2.86 Å, 6 Mg (2 at 2.98 and 4 at 3.01 Å) and 2 In at 3.18 Å"}, "shortest_distances_of_other_pairs_Å": {"Cu–Cu": 3.18}, "lowest_mixture_of_other_formulas": [{"formula": "MgNiIn", "space_group": "Fddd", "share_of_atoms": 0.593, "formation_energy_eV_per_atom": -0.218, "structure_is_from": "Alexandria"}, {"formula": "Mg2Cu3In", "space_group": "P6_3/mmc", "share_of_atoms": 0.222, "formation_energy_eV_per_atom": -0.133, "structure_is_by_analogy": true}, {"formula": "MgIn", "space_group": "P4/mmm", "share_of_atoms": 0.123, "formation_energy_eV_per_atom": -0.136, "structure_is_from": "the Materials Project"}, {"formula": "Ni2In3", "space_group": "P-3m1", "share_of_atoms": 0.062, "formation_energy_eV_per_atom": -0.223, "structure_is_from": "the Materials Project"}], "energy_above_that_mixture_meV_per_atom": 85}, "notes_on_the_results": {"notes": ["No lower state came from starting with parallel spins."]}, "run_times": {"relaxation_and_ground_state": ["The learned potential PET-OMat, first guess at the structure, which DFT may not use (9 atoms): 9 s on 4 vCPUs (AMD EPYC).", "r²SCAN single point, 5 runs (9 atoms): from 15 s (63 k-points, spin-polarised) to 26 s (275 k-points, spin-polarised, light settings) on 4 vCPUs (Intel Xeon), summing to 1.8 min.", "r²SCAN relaxation (9 atoms, 300 k-points, 5 steps): 44 s on 4 vCPUs (Intel Xeon).", "r²SCAN single point with band energies (9 atoms, 324 k-points, bands at 152 k-points): 16 s on 16 vCPUs (Intel Xeon).", "Together these used 15 vCPU-minutes."]}}